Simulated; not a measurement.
{"formula": "InAlSeS2", "space_group": "Cmc2_1", "property": "electronic permittivity and Born charges", "method": {"name": "HSE06 perturbation theory, with the ions held, on the structure from r²SCAN+rVV10", "program": "dft", "known_error": "In our tests of HSE06 on 19 crystals without moments, the electronic permittivity was typically 2% from the measured one, and at worst 35% too low."}, "notes": ["The indices and the reflectance, at normal incidence, hold well below the gap and above the vibrations, and the polarisability is by Clausius and Mossotti's relation. A single permittivity is a mean over directions, and the single index and the reflectance follow from the mean electronic permittivity. The principal indices are listed lowest first, and the birefringence is their spread.", "Tensors have x along a and y in the plane of a and b, and a Born tensor is that of the atom at its site's listed position, with a row for each direction of the field. An element's sites are numbered in the structure's order.", "The structure's stability wasn't tested in HSE06.", "The remaining notes are on the crystal's structure and ground state.", "The gap in r²SCAN+rVV10 is typically 20 to 30% too narrow, by our tests."], "caution": "Some of these results are doubtful; see the notes after them.", "values": {"electronic_permittivity": 5.69, "refractive_index": 2.39, "principal_refractive_indices": [2.245, 2.452, 2.453], "birefringence": 0.209, "reflectance_below_the_gap": 0.167, "electronic_polarisability_Å3_per_formula_unit": 17.0, "electronic_permittivity_tensor": [[6.01, 0, 0], [0, 5.04, 0], [0, 0, 6.02]], "born_charges_e": [{"site": "In", "mean": 3.5, "tensor": [[3.92, 0, 0], [0, 2.83, 0.37], [0, 0.44, 3.75]]}, {"site": "Al", "mean": 2.42, "tensor": [[2.67, 0, 0], [0, 1.5, -0.12], [0, -0.38, 3.09]]}, {"site": "Se", "mean": -1.64, "tensor": [[-2.35, 0, 0], [0, -0.95, -0.22], [0, -0.26, -1.62]]}, {"site": "S1", "mean": -2.19, "tensor": [[-2.05, 0, 0], [0, -2.27, -0.33], [0, -0.25, -2.24]]}, {"site": "S2", "mean": -2.09, "tensor": [[-2.19, 0, 0], [0, -1.12, -0.39], [0, -0.24, -2.98]]}]}, "structure": {"cell": {"a": 3.845, "b": 19.583, "c": 6.201}, "sites": [["In", "4a", 0, 0.1683, 0], ["Al", "4a", 0, 0.3818, 0.0573], ["Se", "4a", 0, 0.0615, 0.7065], ["S", "4a", 0, 0.2799, 0.2392], ["S", "4a", 0, 0.3895, 0.7003]], "relaxed_in": "r²SCAN+rVV10", "starting_structure": "a calculated one, made by putting other elements into a structure from the Materials Project or the Crystallography Open Database and relaxing it with the learned potential PET-OMat"}, "ground_state": {"method": "r²SCAN+rVV10", "program": "dft", "energy_above_hull_meV_per_atom": 29, "magnetic_order": "none"}, "notes_on_the_results": {"notes": ["Those differ slightly, which adds to the error of any difference between the runs, and can by itself fail a check.", "The field's k-mesh was a little too coarse. So HSE06's response is corrected by two thirds of the change that r²SCAN shows from that mesh to a converged one, since HSE06's electronic permittivity changed by about that share in our tests. Uncorrected, the mean electronic permittivity is 5.52.", "Light that passes straight through the layers has indices of 2.452 and 2.453, which differ by 0.001."]}, "run_times": {"this_property": ["HSE06 single point (10 atoms, 20 k-points): 12 s on 16 vCPUs (Intel Xeon).", "HSE06 DFPT permittivity and Born charges with their ground state (10 atoms, 20 k-points): 7.2 min on 16 vCPUs (AMD EPYC).", "r²SCAN DFPT permittivity and Born charges with their ground state (10 atoms, 20 k-points): 2.2 min on 4 vCPUs (Intel Xeon).", "r²SCAN DFPT permittivity and Born charges with their ground state (10 atoms, 60 k-points, further k-points of its own for the field's response): 23 s on 16 vCPUs (AMD EPYC).", "Together these used 2.2 vCPU-hours."]}}